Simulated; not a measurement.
{"material": "amorphous Ni₆₁Al₂₅Nb₉Ta₅", "family": "amorphous metals", "design": {"base": "Ni", "second": "Nb", "second_percent": 9, "third": "Al", "third_percent": 25, "fourth": "Ta", "fourth_percent": 5}, "nominal_atomic_percent": {"Al": 25.0, "Nb": 9.0, "Ni": 61.0, "Ta": 5.0}, "method": "The learned potential PET-MAD-S 1.6 cooled 6 melts of about 100 atoms (starting temperature 2000 to 2300 K) at 22 to 25 K/ps, with its pressure corrected to DFT's, to 45% of their starting temperature, and then to 300 K in a few ps. r²SCAN then relaxed each glass's atoms and volume at 0 K. So fast a quench leaves more disorder than a real glass has, and the composition may really crystallise or unmix. VASP then calculated the cells in r²SCAN at one k-point, without spin. A cell counts as relaxed if no force is over 0.15 eV/Å. For the moduli, our DFT code relaxed the atoms of each cell further, to a tolerance of 0.01 eV/Å, in r²SCAN at one k-point, at VASP's volume and with spin treated as in VASP. In the cells that gave moduli, no atom moved by more than 0.05 Å. Our DFT code then relaxed the atoms again under each of six strains, at ±1%. A cell gives no moduli if an atom then moves by over 0.15 Å. The cells that stay elastic may be stiffer than the others. One k-point is coarse for a metal, so a finer mesh could move the moduli either way. The moduli are Voigt's averages, an upper bound. Neighbours are counted within the mean of their solid-angle shells, and their means are over the atoms. The mean bond length averages each kind of bond's median. In the list of neighbours alone, the pairs of Nb and Ta with any metal are instead counted up to the first minimum in each pair's radial distribution function, pooled over our metallic glasses: 3.70 Å for Al–Nb, 3.62 Å for Al–Ta, 3.90 Å for Nb–Nb, 3.58 Å for Nb–Ni, 3.88 Å for Nb–Ta, 3.54 Å for Ni–Ta and 3.94 Å for Ta–Ta. Those minima are broad, and cutoffs that were 0.1 Å shorter would lower the count around Nb by 2% and Ta by 3%. The longest of those pairs needn't touch. The solid-angle shells leave out a large atom's furthest neighbours, so the mean coordination number is under this list's average of 12.6, and the mean bond length is shorter than it would be over this list's pairs. Counts up to those minima weren't in the check against measurements. The formation energy is from the elements' crystals and molecules, whose runs had their own cutoff and k-meshes, with no correction.", "check_against_measurements": {"summary": "Against measurements on amorphous metals, this method's mean error, and its root-mean-square error in a change, were: density 3% high and 9% (31 cases); Young's modulus 9% low and 17% (58 cases, and 2 with no value). Over amorphous materials of all sorts, they were 1% high and 2% for 50 bond lengths, and 1% high and 13% for 53 coordination numbers. No formation energy or thermal conductivity was compared. Magnetisations were compared almost only for alloys rich in Fe, Co and Ni. The spins start parallel, so a dilute alloy can keep a moment here and really be no ferromagnet, as Co₄₅Y₅₅ did, with 0.12 T. Moduli for which DFT relaxed the atoms under strain, as here, weren't compared with measurements. In those that were, a learned potential proposed how the atoms shift, which relaxes them less fully, and so gives stiffer values. So this record's method is probably further below measured moduli, on average, than that comparison shows.", "properties": {"density": {"bar": "missed, with an error in a change of 9%, against a bar of 5.5% and 80% for predicting no change", "least_change_taken_as_resolved": "10%"}, "Young's modulus": {"bar": "unchecked", "least_change_taken_as_resolved": "22%"}}}, "known_limit": "The mean bond length averages each kind of bond's median length, by their numbers. So it isn't a true mean, and can't show a tail of long bonds.", "density_g_per_cm3": {"mean": 8.02, "standard_error": 0.012, "cells": 6}, "youngs_modulus_gpa": {"mean": 118.709, "standard_error": 5.695, "cells": 4}, "mean_coordination": {"mean": 12.18, "standard_error": 0.021, "cells": 6}, "mean_bond_length_angstrom": {"mean": 2.59, "standard_error": 0.002, "cells": 6}, "formation_energy_ev_per_atom": {"mean": -0.319, "standard_error": 0.004, "cells": 6}, "reuss_lower_bound_on_youngs_modulus_gpa": 105.346, "neighbours": {"Al": {"Al": {"number": 2.053, "median_distance_angstrom": 2.806}, "Nb": {"number": 1.487, "median_distance_angstrom": 2.951}, "Ni": {"number": 8.433, "median_distance_angstrom": 2.491}, "Ta": {"number": 0.74, "median_distance_angstrom": 2.978}}, "Nb": {"Al": {"number": 4.13, "median_distance_angstrom": 2.951}, "Nb": {"number": 0.963, "median_distance_angstrom": 3.269}, "Ni": {"number": 9.796, "median_distance_angstrom": 2.63}, "Ta": {"number": 0.815, "median_distance_angstrom": 3.193}}, "Ni": {"Al": {"number": 3.456, "median_distance_angstrom": 2.491}, "Nb": {"number": 1.445, "median_distance_angstrom": 2.63}, "Ni": {"number": 6.191, "median_distance_angstrom": 2.548}, "Ta": {"number": 0.822, "median_distance_angstrom": 2.631}}, "Ta": {"Al": {"number": 3.7, "median_distance_angstrom": 2.978}, "Nb": {"number": 1.467, "median_distance_angstrom": 3.193}, "Ni": {"number": 10.033, "median_distance_angstrom": 2.631}, "Ta": {"number": 0.4, "median_distance_angstrom": 3.178}}}, "notes_on_the_results": {"remarks": ["Cell 1 gave no elastic constants. An atom moved by over 0.15 Å under a strain of 1%, which doesn't count as elastic.", "Cell 3 gave no elastic constants. They came out unstable."]}, "run_times": ["melt and quench on the learned potential PET-MAD-S 1.6, 4 runs (97 to 103 atoms): 3,636 to 4,432 s each on 4 vCPUs (AMD EPYC, Intel Xeon).", "tight r²SCAN relaxation in our DFT code, 6 runs (97 to 103 atoms): 26 to 33 s each on 16 vCPUs (AMD EPYC).", "r²SCAN relaxations in our DFT code at a strain of each sign, 33 runs (97 to 103 atoms): 49 to 215 s each on 16 vCPUs (AMD EPYC, Intel Xeon)."]}